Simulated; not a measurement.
{"formula": "BaYCoMnO5", "space_group": "Cm", "property": "lattice thermal conductivity", "of": {"temperature_K": 300}, "method": {"name": "the phonons' Boltzmann equation with three-phonon, four-phonon and isotope scattering but none by electrons or spins, and wave-like tunnelling between branches, on forces from r²SCAN+U", "program": "The DFT code, phono3py 4.13 and FourPhonon 1.3, with our own scripts for the force constants", "known_error": "Our test against measurement left out runs that failed such a check."}, "notes": ["The crystal is taken as perfectly ordered, and any mixing of its elements on one kind of site, as in a solid solution, would usually lower the conductivity, and greatly if their masses differ widely.", "The supercells' electrons are smeared by 0.2 eV, which weakens any anomaly that comes from the Fermi surface.", "Wavevectors q are in the reciprocal axes of the conventional cell.", "The remaining notes are on the crystal's structure and ground state.", "r²SCAN+U can choose the wrong magnetic order, or give one to a crystal that really has none.", "With a U, an order of the d orbitals can distort a crystal far more than it really does."], "caution": "Some of these results are doubtful; see the notes after them.", "values": {"conductivity_W_per_m_K": null}, "structure": {"cell": {"a": 5.522, "b": 5.503, "c": 7.591, "beta": 90.04}, "sites": [["Ba", "2a", 0, 0, 0], ["Y", "2a", 0.004, 0, 0.5176], ["Co", "2a", 0.5017, 0, 0.7463], ["Mn", "2a", 0.5031, 0, 0.2763], ["O", "2a", 0.5051, 0, 0.0122], ["O", "4b", 0.2533, 0.25, 0.3235], ["O", "4b", 0.2548, 0.2496, 0.6945]], "relaxed_in": "r²SCAN+U (U = 2.3 eV on Co and 1.7 eV on Mn)", "starting_structure": "a calculated one from the Materials Project"}, "ground_state": {"method": "r²SCAN+U", "program": "dft", "energy_above_hull_meV_per_atom": 39, "magnetic_order": "ferrimagnetic", "kind_of_order_is_decided_in_this_method": false}, "notes_on_the_results": {"notes": ["Those differ slightly, which adds to the error of any difference between the runs, and can by itself fail a check.", "The conductivity isn't settled, since the fitted force constants miss the cubic forces by 26.5%, where the limit is 25%. That is a failure of the fit, which in a magnet or a metal can come of the electrons changing their state as the atoms move.", "The solution itself came to 3.91 W/(m K), as a mean over directions. That and the figures below may be far off, and count as no values. The force constants were fitted to the forces in 78 randomly displaced supercells, without the long-range forces of Born charges, which need a gap.", "By direction, the solution came to 4.30 W/(m K) along a, 4.41 along b and 3.01 along c.", "The forces are those of the ferrimagnetic state that was calculated, at 0 K. Its spins or orbitals then have less symmetry than the crystal, so the fit averages the force constants over their domains, and misses the harmonic forces by 3.5%. Heat that the spins carry is left out, and so is their scattering of phonons. That scattering would lower the lattice's part, above all where the spins are disordered. In r²SCAN+U the crystal has no gap, or one of under 0.1 eV. Heat that electrons carry, which is most of a good metal's, is left out, and so is their scattering of phonons. In our test, InAs, InSb and black phosphorus, whose calculated gaps are under 0.1 eV, came within 13% of their measured conductivities. Cu, TiC and θ-TaN came within 15% of the lattice's part in published calculations that have that scattering, but W was 4 times as high. Al was about 2 to 3.5 times as high as published even without it. TiN, HfN, TaC and NbC, which were checked for their high values, were 4 to 9 times as high as published lattice parts.", "The heat capacity is 2.74 MJ/(m³ K). In displacements as large as classical thermal motion's, the cubic forces are 20% of the harmonic ones. The strongest bonds set that figure, which says little of a loosely held atom. Over all the modes, most of which carry little heat, the phonons' widths are on average 3.8% of their frequencies. Four-phonon collisions make 5% of the scattering of those that carry the heat.", "Half of the heat is carried by phonons below 65 cm⁻¹, and nine tenths below 256, in a spectrum that reaches 531. Half is carried by free paths of over 13 nm, in modes that hold 1.1% of the heat capacity. Half is carried by phonons that are faster than 2.9 km/s, and half by those that live longer than 6.2 ps. These medians follow whichever modes still carry the heat, so more scattering can raise them.", "By frequency, in steps of 50 cm⁻¹ from zero, the shares of the heat are 33, 29, 13, 7, 7, 3, 2 and 2%, with 4% above 400. By branch, counted from the lowest at each wavevector, the first 6 carry 15, 24, 21, 5, 5 and 5%, and the other 21 together 25%.", "These are the 8 modes with the largest shares of the heat on this mesh of 1,134 wavevectors, each with its number of equivalent wavevectors, its frequency, speed and lifetime, and their joint share: branch 3 at q = (0, 0, 1/7), ×2, 34 cm⁻¹, 5.2 km/s, 36 ps, 3.1%; branch 3 at q = (1/9, 0, 0), ×2, 49 cm⁻¹, 6.7 km/s, 19 ps, 2.9%; branch 3 at q = (0, 1/9, 0), ×2, 49 cm⁻¹, 6.8 km/s, 18 ps, 2.9%; branch 2 at q = (1/9, 1/9, 0), ×4, 41 cm⁻¹, 3.9 km/s, 25 ps, 2.3%; branch 3 at q = (0, 1/9, 1/7), ×4, 54 cm⁻¹, 5.8 km/s, 12 ps, 2.2%; branch 2 at q = (0, 1/9, 1/7), ×4, 34 cm⁻¹, 3.5 km/s, 25 ps, 1.8%; branch 2 at q = (0, 0, 1/7), ×2, 21 cm⁻¹, 3.3 km/s, 48 ps, 1.7%; branch 2 at q = (0, 1/9, 0), ×2, 20 cm⁻¹, 3.0 km/s, 52 ps, 1.6%. The modes nearest Γ also stand for the longer waves that the mesh misses, so their shares, and those of the lowest frequencies, depend on the mesh.", "It would be 4% higher without four-phonon scattering, the same with one isotope of each element, and the same by relaxation times, which treat every collision as resisting the flow. Tunnelling between modes gives 12% of it, or 0.46 W/(m K), which is left out of the shares of the heat above. Our own correction for the longest sound waves, which phono3py's mesh samples poorly, gives 12% of the conductivity. In grains of 100 nm, whose walls scatter every phonon, it is 3.06 W/(m K), or 78% as much. That includes 0.46 W/(m K) of tunnelling, which was calculated again with the walls' scattering added to the modes' widths. Of the heat in those grains, tunnelling aside, half is carried below 96 cm⁻¹ and nine tenths below 296, and the lowest three branches carry 49%. With tunnelling, the conductivity within such a grain is 3.48 W/(m K) along a, 3.56 along b and 2.14 along c. Tunnelling isn't calculated again for the mean values without four-phonon scattering and with one isotope of each element, but is held at 0.46 W/(m K).", "By the fitted force constants, the lowest optical mode at Γ is 92 cm⁻¹, moving the atoms mostly along a, with 62% of its kinetic energy on Ba and 26% on Y; and the lowest mode of the waves that double the cell, at q = (0, 0, 1/2), is 56 cm⁻¹, moving the atoms mostly along b, with 75% of its kinetic energy on Ba and 10% on O. A mode can be low because its atoms are heavy, so these shares needn't show which atom is held most loosely.", "A separate calculation of its harmonic spectrum, by frozen waves, found no imaginary mode at its own wavevectors.", "The remaining notes are on the crystal's structure and ground state.", "The crystal's structure is within 0.1 Å of space group P4mm.", "The crystal's relaxation began in space group Pm with 18 atoms in the primitive cell, and ended within 0.03 Å of the higher symmetry of space group Cm.", "Another structure of this formula, one from the Materials Project in space group P4/nmm, lies 30 meV per atom below the crystal.", "The crystal comes out as a metal with its U, which suits insulators: a U favours moments, and an order of charges or orbitals that would open a gap can be missed."]}, "run_times": {"this_property": ["Drawing of randomly displaced supercells: 2 s on 4 vCPUs (Intel Xeon).", "r²SCAN+U single point, 77 runs (spin-polarised): from 80 s (54 atoms, 3×3×3 k-mesh) to 44 min (90 atoms, 40 k-points) on 16 vCPUs, summing to 13 h.", "r²SCAN+U single point, with its SCF unconverged, 5 runs (spin-polarised): from 33 min (72 atoms, 3×3×3 k-mesh) to 2.2 h (90 atoms, 3×3×3 k-mesh) on 16 vCPUs, summing to 6.1 h.", "r²SCAN+U single point, 5 runs (spin-polarised): from 73 min (90 atoms, 18 k-points) to 3.1 h (90 atoms, 3×3×3 k-mesh) on 32 vCPUs (Intel Xeon), summing to 11 h.", "phono3py and FourPhonon, phonon Boltzmann transport with three-phonon scattering and randomly sampled four-phonon processes, after a fit of force constants to given forces (9 atoms, 1,134 three-phonon q-points): 6.3 min on 16 vCPUs (AMD EPYC).", "Together these used 660 vCPU-hours."]}}